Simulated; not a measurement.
{"series": "Core levels after a step on bare Ir(111): M(NMe₂)₄ dissociates at its bond to NMe₂", "what_changes": "the central atom M", "about": "These values are gathered from the members' own records, and the series may have further members that aren't given here. A pair of members is compared in the methods that have both. The methods disagree on it if two put it in opposite orders, each by more than any stated margin, and it's otherwise too close to tell if one is within that margin. Signs are counted likewise. A percentage is null where the mean size is within the margin. Agreement between methods doesn't show that they're right.", "quantities": [{"quantity": "N 1s binding energy from the Fermi level, in eV", "methods_and_checks": ["Plane-wave PAW DFT in VASP 6.6.1, as the difference of total energies with and without a core hole, corrected on a surface for the hole's periodic images. Each functional takes the same structure, which r²SCAN+rVV10 in our DFT code relaxed, mostly from a learned potential's proposal. Each element's binding energies are tied to one measured line, so the functionals' agreement on their size shows little, and it's their changes between members that test them. The runs have a frozen core, and on our test molecules r²SCAN's 2p shifts of Al, Si, P and S were on average 6 to 7% larger than all-electron PySCF's, by up to 0.6 eV, and some metals' were off by as large a share or more. A small shift whose initial- and final-state parts nearly cancel can be off by a larger one. A member with unlike atoms of an element gives the sort that its note names. Unless the quantity names an element, that atom can be of another element from one member to the next, as the one that binds comes first. Outside metals each face has its own zero, its vacuum level, so a change of binding energy between faces includes that of their potentials, and spectra wouldn't show it as it stands. Members can differ in their site and coverage, and their own records have the known errors."], "members": [{"member": "Hf", "note": "1s of N in C2H6N, bonded to 2 C, and to 2 Ir of the surface; its sort is unchecked against measurements", "r²SCAN": 398.66, "RPBE": 398.73, "PBEsol": 398.92}, {"member": "Ti", "note": "1s of N in C2H6N, bonded to 2 C, and to 2 Ir of the surface; its sort is unchecked against measurements", "r²SCAN": 398.65, "RPBE": 398.72, "PBEsol": 398.91}], "agreement": {"margin": 0.1, "all methods": {"on_each_member's_sign": {"agree": 2, "disagree": 0}, "on_each_pair's_order": {"agree": 0, "disagree": 0, "too_close_to_tell": 1}}, "RPBE against r²SCAN": {"on_each_member's_sign": {"agree": 2, "disagree": 0}, "on_each_pair's_order": {"agree": 0, "disagree": 0, "too_close_to_tell": 1}, "mean_difference": 0.07, "mean_absolute_difference_as_percent_of_the_mean_size": 0.0, "mean_absolute_difference_in_changes_between_members_as_percent_of_their_mean_size": null}, "PBEsol against r²SCAN": {"on_each_member's_sign": {"agree": 2, "disagree": 0}, "on_each_pair's_order": {"agree": 0, "disagree": 0, "too_close_to_tell": 1}, "mean_difference": 0.26, "mean_absolute_difference_as_percent_of_the_mean_size": 0.1, "mean_absolute_difference_in_changes_between_members_as_percent_of_their_mean_size": null}}}, {"quantity": "C 1s binding energy from the Fermi level, in eV", "methods_and_checks": ["Plane-wave PAW DFT in VASP 6.6.1, as the difference of total energies with and without a core hole, corrected on a surface for the hole's periodic images. Each functional takes the same structure, which r²SCAN+rVV10 in our DFT code relaxed, mostly from a learned potential's proposal. Each element's binding energies are tied to one measured line, so the functionals' agreement on their size shows little, and it's their changes between members that test them. The runs have a frozen core, and on our test molecules r²SCAN's 2p shifts of Al, Si, P and S were on average 6 to 7% larger than all-electron PySCF's, by up to 0.6 eV, and some metals' were off by as large a share or more. A small shift whose initial- and final-state parts nearly cancel can be off by a larger one. A member with unlike atoms of an element gives the sort that its note names. Unless the quantity names an element, that atom can be of another element from one member to the next, as the one that binds comes first. Outside metals each face has its own zero, its vacuum level, so a change of binding energy between faces includes that of their potentials, and spectra wouldn't show it as it stands. Members can differ in their site and coverage, and their own records have the known errors."], "members": [{"member": "Hf", "note": "1s of C in C2H6N, bonded to 3 H and N; its sort is unchecked against measurements", "r²SCAN": 285.09, "RPBE": 285.08, "PBEsol": 285.06}, {"member": "Ti", "note": "1s of C in C2H6N, bonded to 3 H and N; its sort is unchecked against measurements", "r²SCAN": 285.06, "RPBE": 285.06, "PBEsol": 285.04}], "agreement": {"margin": 0.1, "all methods": {"on_each_member's_sign": {"agree": 2, "disagree": 0}, "on_each_pair's_order": {"agree": 0, "disagree": 0, "too_close_to_tell": 1}}, "RPBE against r²SCAN": {"on_each_member's_sign": {"agree": 2, "disagree": 0}, "on_each_pair's_order": {"agree": 0, "disagree": 0, "too_close_to_tell": 1}, "mean_difference": -0.005, "mean_absolute_difference_as_percent_of_the_mean_size": 0.0, "mean_absolute_difference_in_changes_between_members_as_percent_of_their_mean_size": null}, "PBEsol against r²SCAN": {"on_each_member's_sign": {"agree": 2, "disagree": 0}, "on_each_pair's_order": {"agree": 0, "disagree": 0, "too_close_to_tell": 1}, "mean_difference": -0.025, "mean_absolute_difference_as_percent_of_the_mean_size": 0.0, "mean_absolute_difference_in_changes_between_members_as_percent_of_their_mean_size": null}}}, {"quantity": "shift from the substrate's own line, of a surface atom that the species has changed, in eV", "methods_and_checks": ["Plane-wave PAW DFT in VASP 6.6.1, as the difference of total energies with and without a core hole, corrected on a surface for the hole's periodic images. Each functional takes the same structure, which r²SCAN+rVV10 in our DFT code relaxed, mostly from a learned potential's proposal. Each element's binding energies are tied to one measured line, so the functionals' agreement on their size shows little, and it's their changes between members that test them. The runs have a frozen core, and on our test molecules r²SCAN's 2p shifts of Al, Si, P and S were on average 6 to 7% larger than all-electron PySCF's, by up to 0.6 eV, and some metals' were off by as large a share or more. A small shift whose initial- and final-state parts nearly cancel can be off by a larger one. A member with unlike atoms of an element gives the sort that its note names. Unless the quantity names an element, that atom can be of another element from one member to the next, as the one that binds comes first. Outside metals each face has its own zero, its vacuum level, so a change of binding energy between faces includes that of their potentials, and spectra wouldn't show it as it stands. Members can differ in their site and coverage, and their own records have the known errors."], "members": [{"member": "Hf", "note": "4f7/2 of surface Ir bonded to 9 Ir, and to N of the species; its sort is unchecked against measurements", "r²SCAN": -0.28, "RPBE": -0.28, "PBEsol": -0.26}, {"member": "Ti", "note": "4f7/2 of surface Ir bonded to 9 Ir, and to N of the species; its sort is unchecked against measurements", "r²SCAN": -0.28, "RPBE": -0.28, "PBEsol": -0.26}], "agreement": {"margin": 0.1, "all methods": {"on_each_member's_sign": {"agree": 2, "disagree": 0}, "on_each_pair's_order": {"agree": 0, "disagree": 0, "too_close_to_tell": 1}}, "RPBE against r²SCAN": {"on_each_member's_sign": {"agree": 2, "disagree": 0}, "on_each_pair's_order": {"agree": 0, "disagree": 0, "too_close_to_tell": 1}, "mean_difference": 0.0, "mean_absolute_difference_as_percent_of_the_mean_size": 0.0, "mean_absolute_difference_in_changes_between_members_as_percent_of_their_mean_size": null}, "PBEsol against r²SCAN": {"on_each_member's_sign": {"agree": 2, "disagree": 0}, "on_each_pair's_order": {"agree": 0, "disagree": 0, "too_close_to_tell": 1}, "mean_difference": 0.02, "mean_absolute_difference_as_percent_of_the_mean_size": 7.1, "mean_absolute_difference_in_changes_between_members_as_percent_of_their_mean_size": null}}}]}